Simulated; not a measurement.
{"formula": "Mg3RuPd2Sn3", "space_group": "P-62m", "property": "surface energy and work function", "of": {"face": "(1 1 -2 1)", "terminations": ["Ru, with Sn at 0.15 Å beneath it as cut", "2 Pd, with 2 Mg at 0.29 Å beneath it as cut"]}, "method": {"name": "r²SCAN on a slab", "program": "dft", "known_error": "In our r²SCAN tests, work functions were 0.2 eV too low on average and up to 0.7 (37 faces of 16 crystals), and five elements' mean surface energies within 21% of measurement; compounds' are untested."}, "notes": ["The surface stress is rough: in our test on one face of a metal, it went from 0.8 to 1.9 N/m with the mesh and the thickness.", "The slab's two sides differ, so its energy and stress are their means, and any pair of numbers is in the order of the terminations.", "The slab is bare and stoichiometric. A learned potential (PET-OMat) chose its cut and starting positions, from which r²SCAN relaxed it, with its middle held. A reconstruction may have been missed, and no other thickness was tried.", "The values leave out spin–orbit coupling."], "values": {"mean_surface_energy_J_per_m2": 0.93, "work_function_eV": [4.3, 4.03], "mean_tensile_surface_stress_averaged_over_directions_N_per_m": 1.4, "outer_atoms_move_out_from_slab_middle_A": [{"Ru": -0.33}, {"Pd": -0.37}]}, "structure": {"cell": {"a": 7.566, "c": 3.369}, "sites": [["Mg", "3f", 0.3845, 0, 0], ["Ru", "1a", 0, 0, 0], ["Pd", "2d", "1/3", "2/3", 0.5], ["Sn", "3g", 0.7203, 0, 0.5]], "relaxed_in": "r²SCAN", "starting_structure": "a calculated one from the Alexandria database", "slab": {"atoms": 45, "thickness_A": 12.6, "surface_cell": {"a": 8.28, "b": 8.28, "gamma": 104.6}}}, "ground_state": {"method": "r²SCAN", "program": "dft", "energy_above_hull_meV_per_atom": 8, "magnetic_order": "none"}, "notes_on_the_results": {"notes": ["The cut breaks 13.6 Mg–Sn (3.05 to 3.10 Å), 9.0 Mg–Pd (2.89 Å), 4.5 Mg–Mg (3.37 Å), 4.5 Ru–Sn (2.71 Å), 4.5 Sn–Sn (3.37 Å), 3.0 Pd–Pd (3.37 Å), 3.0 Pd–Sn (2.75 Å) and 1.5 Mg–Ru (2.91 Å) bonds per nm², for the two new faces together."]}, "run_times": {"this_property": ["The learned potential PET-OMat, first guess at the structure, which DFT may not use (9 atoms): 14 s on 4 vCPUs (AMD EPYC).", "The learned potential PET-OMat, screening and relaxations of candidate slabs, 3 runs (at most 112 atoms): from 47 s (1 face) to 3.8 min (10 faces) on 16 vCPUs (AMD EPYC), summing to 6.0 min.", "r²SCAN relaxation in a fixed cell, 4 runs (cell with vacuum): from 52 s (18 atoms, 55 k-points, 6 steps) to 6.8 min (54 atoms, 22 k-points, 6 steps) on 16 vCPUs (Intel Xeon), summing to 12 min.", "r²SCAN single point, 5 runs: from 38 s (18 atoms, 136 k-points, cell with vacuum) to 6.1 min (54 atoms, 51 k-points, cell with vacuum) on 16 vCPUs (Intel Xeon), summing to 11 min.", "r²SCAN single point, 3 runs (9 atoms): from 2.0 min (1,530 k-points) to 2.8 min (1,360 k-points) on 4 vCPUs (Intel Xeon), summing to 7.5 min.", "Together these used 8.2 vCPU-hours.", "These runs were for 4 cuts of its faces together."]}}